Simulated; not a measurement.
{"material": "amorphous Dy₀.₇Y₀.₃O₁.₅ on 3C-SiC", "family": "amorphous insulators on silicon, germanium and other cubic channels", "design": {"channel": "3C-SiC", "host": "Dy", "guest": "Y", "share": 0.3, "nitrogen": 0}, "what": "one periodic stack of partly crystallised Dy₀.₇Y₀.₃O₁.₅ and 3C-SiC(001), with two interfaces", "formula": "Dy21Y9C60O65Si70", "method": "A stack is periodic, with two abrupt interfaces on 3C-SiC(001), and has no native oxide, interlayer, hydrogen or fixed charge. Both of the channel's faces end in Si. The insulator has just enough extra anions to take the electrons of the faces' cut bonds. The insulator was melted and quenched between the faces by the learned potential PET-MAD, with every mass set to 25 u, under restraints that keep the channel whole, its back bonds free of anions, the anions apart and the film unpolarised. Then r²SCAN relaxed it for up to about eight steps at one k-point, with the channel's inner planes held, and lined up the two sides by the potentials at their atoms. The insulator's edges are medians over 6 cells of the glass alone, which PET-MAD quenched and r²SCAN relaxed. They are from PBE0 with 1/ε∞ of exact exchange, in one snapshot of PET-MAD's zero-point and 300 K vibrations. The channel's edges are HSE06's at r²SCAN's lattice, with the valence edge raised as spin–orbit coupling raises r²SCAN's. The code is our DFT code, but for the channel's lattice and spin–orbit shift and the glass's ε∞, which are VASP's.", "check_against_measurements": {"summary": "This method failed its check, against internal photoemission from one group on 12 channels and photoemission from seven groups on silicon. Between channels, a change in the insulator's conduction edge over the channel's valence edge was 0.68 eV off (root mean square), where 0.5 was allowed and predicting no change gives 0.70. A change of insulator was 0.69 eV off for electrons, against 0.64, and 0.87 for holes, against 0.92. Without silica, both were about twice as far off as predicting no change. Against internal photoemission, the conduction edges of insulators other than silica lay 0.5 eV too low on silicon, on average, and 0.5 eV too high on germanium. Barriers for holes were 0.7 eV too high on average, and Al₂O₃'s and HfO₂'s on silicon 0.9 to 2.3 eV too high. Nine of the alloy channels weren't compared, SiGe among them. The channel's gap, which the barrier for electrons subtracts, is unchecked, as are the density, the permittivity and the bonds.", "properties": {}}, "known_limit": "Where our DFT code holds a lanthanide's 4f shell in the core, it uses pslibrary's PAW files with an added f projector. That projector was set by agreement with VASP, so a repeat in VASP isn't wholly independent.", "caveats": ["The potential feels no long-range field, and it sets where the ions near the interface end up, and so the interface's dipole. Melting eight pairs again in r²SCAN moved their mean barriers by up to 0.7 eV, and the standard errors leave that out.", "A stack has a gap if r²SCAN gives it over 0.3 eV at its one k-point. The others are averaged in, and the mean is unsound if they are the majority.", "The learned potential treated Dy as Y. DFT has Dy with its 4f shell in the core, so the edges leave out any 4f levels.", "By our own rule, a cell is partly crystallised if its cations' strongest Bragg peak is over half a perfect crystal's. Glassy ones have 0.15 to 0.4 of it, and some lie between.", "The hybrid's gaps of these glasses can miss those of real films by about 2 eV either way. Silica's is 9.9 eV against a measured 8.9 (Afanas'ev and Stesmans, 2000)."], "this_stack": {"electron_barrier_ev": 2.426, "hole_barrier_ev": 0.758, "r2scan_gap_at_one_k_point_ev": 2.275}, "mean_of_all_stacks": {"electron_barrier_ev": 2.645, "hole_barrier_ev": 0.539, "percent_with_a_gap": 100.0}, "partly_crystallised": true, "strongest_bragg_peak_of_the_cations": 0.623, "mean_atom_of_the_channel_faces": {"bonds_to_insulator_anions": 2.05, "bonds_to_insulator_cations": 0.0, "bonds_along_the_face": 0.0, "share_with_under_four_bonds": 0.0}, "largest_force_left_ev_angstrom": 0.048, "quench_ps": 13.8, "structure_from_learned_potential": {"lattice_angstrom": [[8.708, 4.354, 0.0], [-4.354, 8.708, 0.0], [0.0, 0.0, 29.065]], "sites_fractional": [["Si", 0.0127, 0.0054, 0.4453], ["Si", 0.2966, 0.0996, 0.4455], ["Si", 0.216, 0.4048, 0.4488], ["Si", 0.4932, 0.4971, 0.4425], ["Si", 0.4019, 0.7975, 0.4439], ["Si", 0.6978, 0.9038, 0.463], ["Si", 0.5747, 0.1943, 0.4455], ["Si", 0.8647, 0.2823, 0.4575], ["Si", 0.7692, 0.5986, 0.463], ["Si", 0.1222, 0.7069, 0.4488], ["C", 0.2464, 0.2515, 0.4111], ["C", 0.3491, 0.9501, 0.4101], ["C", 0.4493, 0.6491, 0.4081], ["C", 0.5427, 0.346, 0.4086], ["C", 0.6466, 0.0433, 0.4153], ["C", 0.7492, 0.7502, 0.4202], ["C", 0.8454, 0.4494, 0.4221], ["C", 0.9453, 0.1548, 0.4135], ["C", 0.0587, 0.8504, 0.4114], ["C", 0.1536, 0.5511, 0.4123], ["Si", 0.0948, 0.2032, 0.3745], ["Si", 0.2015, 0.9, 0.3725], ["Si", 0.2988, 0.5996, 0.3724], ["Si", 0.3954, 0.2986, 0.3721], ["Si", 0.502, 0.998, 0.3743], ["Si", 0.6052, 0.702, 0.3756], ["Si", 0.7003, 0.3998, 0.3758], ["Si", 0.7967, 0.0976, 0.3757], ["Si", 0.8987, 0.798, 0.3776], ["Si", 0.9966, 0.4994, 0.3782], ["C", 0.15, 0.05, 0.3371], ["C", 0.45, 0.15, 0.3371], ["C", 0.35, 0.45, 0.3371], ["C", 0.65, 0.55, 0.3371], ["C", 0.55, 0.85, 0.3371], ["C", 0.85, 0.95, 0.3371], ["C", 0.75, 0.25, 0.3371], ["C", 0.05, 0.35, 0.3371], ["C", 0.95, 0.65, 0.3371], ["C", 0.25, 0.75, 0.3371], ["Si", 0.0, 0.0, 0.2996], ["Si", 0.3, 0.1, 0.2996], ["Si", 0.2, 0.4, 0.2996], ["Si", 0.5, 0.5, 0.2996], ["Si", 0.4, 0.8, 0.2996], ["Si", 0.7, 0.9, 0.2996], ["Si", 0.6, 0.2, 0.2996], ["Si", 0.9, 0.3, 0.2996], ["Si", 0.8, 0.6, 0.2996], ["Si", 0.1, 0.7, 0.2996], ["C", 0.25, 0.25, 0.2622], ["C", 0.35, 0.95, 0.2622], ["C", 0.45, 0.65, 0.2622], ["C", 0.55, 0.35, 0.2622], ["C", 0.65, 0.05, 0.2622], ["C", 0.75, 0.75, 0.2622], ["C", 0.85, 0.45, 0.2622], ["C", 0.95, 0.15, 0.2622], ["C", 0.05, 0.85, 0.2622], ["C", 0.15, 0.55, 0.2622], ["Si", 0.1, 0.2, 0.2247], ["Si", 0.2, 0.9, 0.2247], ["Si", 0.3, 0.6, 0.2247], ["Si", 0.4, 0.3, 0.2247], ["Si", 0.5, 1.0, 0.2247], ["Si", 0.6, 0.7, 0.2247], ["Si", 0.7, 0.4, 0.2247], ["Si", 0.8, 0.1, 0.2247], ["Si", 0.9, 0.8, 0.2247], ["Si", 1.0, 0.5, 0.2247], ["C", 0.15, 0.05, 0.1873], ["C", 0.45, 0.15, 0.1873], ["C", 0.35, 0.45, 0.1873], ["C", 0.65, 0.55, 0.1873], ["C", 0.55, 0.85, 0.1873], ["C", 0.85, 0.95, 0.1873], ["C", 0.75, 0.25, 0.1873], ["C", 0.05, 0.35, 0.1873], ["C", 0.95, 0.65, 0.1873], ["C", 0.25, 0.75, 0.1873], ["Si", 0.0, 0.0, 0.1498], ["Si", 0.3, 0.1, 0.1498], ["Si", 0.2, 0.4, 0.1498], ["Si", 0.5, 0.5, 0.1498], ["Si", 0.4, 0.8, 0.1498], ["Si", 0.7, 0.9, 0.1498], ["Si", 0.6, 0.2, 0.1498], ["Si", 0.9, 0.3, 0.1498], ["Si", 0.8, 0.6, 0.1498], ["Si", 0.1, 0.7, 0.1498], ["C", 0.25, 0.25, 0.1124], ["C", 0.35, 0.95, 0.1124], ["C", 0.45, 0.65, 0.1124], ["C", 0.55, 0.35, 0.1124], ["C", 0.65, 0.05, 0.1124], ["C", 0.75, 0.75, 0.1124], ["C", 0.85, 0.45, 0.1124], ["C", 0.95, 0.15, 0.1124], ["C", 0.05, 0.85, 0.1124], ["C", 0.15, 0.55, 0.1124], ["Si", 0.0959, 0.2006, 0.074], ["Si", 0.1978, 0.903, 0.0756], ["Si", 0.2993, 0.6028, 0.0767], ["Si", 0.4036, 0.304, 0.0734], ["Si", 0.5003, 0.0076, 0.0751], ["Si", 0.596, 0.7028, 0.0769], ["Si", 0.696, 0.3996, 0.0724], ["Si", 0.802, 0.1033, 0.0732], ["Si", 0.9014, 0.8003, 0.0772], ["Si", 0.9991, 0.4987, 0.0764], ["C", 0.1454, 0.0506, 0.0354], ["C", 0.4571, 0.1565, 0.0333], ["C", 0.3481, 0.4588, 0.0387], ["C", 0.6378, 0.5579, 0.0372], ["C", 0.5474, 0.8537, 0.0407], ["C", 0.8544, 0.9464, 0.0389], ["C", 0.7528, 0.2509, 0.03], ["C", 0.0458, 0.3532, 0.0365], ["C", 0.9491, 0.6499, 0.0403], ["C", 0.2486, 0.7525, 0.0394], ["Si", 0.0028, 0.976, 0.9981], ["Si", 0.299, 0.1075, 0.0014], ["Si", 0.201, 0.4017, 0.0033], ["Si", 0.4795, 0.5332, 0.9977], ["Si", 0.3939, 0.8196, 0.0043], ["Si", 0.7006, 0.8941, 0.0066], ["Si", 0.6145, 0.1795, 0.9878], ["Si", 0.8987, 0.3315, 0.9944], ["Si", 0.7915, 0.6168, 0.0069], ["Si", 0.1033, 0.6869, 0.0043], ["Y", 0.2633, 0.7713, 0.6403], ["Y", 0.1862, 0.5606, 0.5473], ["O", 0.5344, 0.1807, 0.5664], ["O", 0.9151, 0.1571, 0.7057], ["O", 0.362, 0.4535, 0.4734], ["Y", 0.7494, 0.1406, 0.5551], ["Y", 0.7085, 0.2391, 0.6658], ["O", 0.9464, 0.041, 0.9516], ["O", 0.223, 0.4836, 0.8553], ["O", 0.9279, 0.6326, 0.8923], ["Dy", 0.9564, 0.9768, 0.6432], ["O", 0.9487, 0.4981, 0.6751], ["O", 0.2994, 0.7786, 0.8389], ["O", 0.6386, 0.3392, 0.7339], ["Y", 0.2637, 0.0086, 0.8427], ["O", 0.8848, 0.9491, 0.4746], ["O", 0.4563, 0.9895, 0.8759], ["Dy", 0.6273, 0.8647, 0.6602], ["O", 0.7018, 0.2433, 0.4776], ["O", 0.443, 0.7559, 0.6937], ["O", 0.0373, 0.4226, 0.5865], ["Dy", 0.6271, 0.1231, 0.8632], ["O", 0.4154, 0.5292, 0.7579], ["Dy", 0.3727, 0.3635, 0.8907], ["O", 0.2731, 0.5523, 0.6549], ["O", 0.6161, 0.5319, 0.4775], ["O", 0.3159, 1.0, 0.7682], ["O", 0.5309, 0.8312, 0.4767], ["O", 0.6112, 0.5995, 0.6228], ["Dy", 0.2336, 0.4023, 0.7845], ["O", 0.8266, 0.4835, 0.9763], ["Dy", 0.3471, 0.7537, 0.7613], ["O", 0.2863, 0.3131, 0.5851], ["Dy", 0.791, 0.4568, 0.8973], ["O", 0.2495, 0.2567, 0.9761], ["O", 0.7521, 0.7566, 0.9755], ["O", 0.8171, 0.2708, 0.8543], ["O", 0.716, 0.905, 0.8666], ["O", 0.2689, 0.7527, 0.4744], ["Dy", 0.9504, 0.6559, 0.7319], ["O", 0.7914, 0.6476, 0.5172], ["O", 0.6809, 0.0948, 0.7881], ["O", 0.9739, 0.04, 0.5704], ["O", 0.4339, 0.149, 0.4743], ["Dy", 0.6074, 0.5015, 0.7949], ["O", 0.0685, 0.2163, 0.7935], ["Dy", 0.5104, 0.4031, 0.5778], ["O", 0.4464, 0.8888, 0.6062], ["O", 0.1546, 0.0579, 0.4763], ["O", 0.6007, 0.5462, 0.8702], ["O", 0.0541, 0.9497, 0.8688], ["Dy", 0.8935, 0.8476, 0.9056], ["Dy", 0.5654, 0.7544, 0.5571], ["Dy", 0.8512, 0.2692, 0.7733], ["O", 0.0997, 0.737, 0.5874], ["O", 0.2282, 0.1965, 0.8836], ["O", 0.6987, 0.9299, 0.5212], ["O", 0.7444, 0.3455, 0.5982], ["Y", 0.9293, 0.8257, 0.5425], ["Dy", 0.5135, 0.7727, 0.869], ["O", 0.1323, 0.3829, 0.4949], ["O", 0.564, 0.7444, 0.7966], ["O", 0.495, 0.3261, 0.6484], ["O", 0.1483, 0.6059, 0.7682], ["Dy", 0.4835, 0.1708, 0.7499], ["O", 0.9454, 0.3017, 0.9425], ["Dy", 0.1013, 0.2247, 0.5506], ["Dy", 0.1374, 0.0903, 0.7265], ["O", 0.4016, 0.6057, 0.5575], ["Dy", 0.096, 0.6734, 0.8398], ["O", 0.1121, 0.8599, 0.6923], ["O", 0.3448, 0.9593, 0.9758], ["O", 0.9182, 0.2526, 0.5088], ["O", 0.4438, 0.6894, 0.973], ["Dy", 0.747, 0.8769, 0.7843], ["Dy", 0.8474, 0.547, 0.6099], ["O", 0.6164, 0.2369, 0.9353], ["O", 0.783, 0.8115, 0.7124], ["Y", 0.1432, 0.3743, 0.6523], ["O", 0.7498, 0.0524, 0.6287], ["O", 0.2742, 0.2725, 0.7226], ["O", 0.0376, 0.6713, 0.494], ["O", 0.8096, 0.7882, 0.6061], ["O", 0.158, 0.1245, 0.6461], ["O", 0.9386, 0.7808, 0.7974], ["O", 0.8332, 0.4975, 0.78], ["Y", 0.0138, 0.1736, 0.8843], ["Y", 0.3995, 0.1258, 0.622], ["O", 0.0531, 0.8219, 0.9749], ["O", 0.4684, 0.2893, 0.8241], ["O", 0.5351, 0.0699, 0.6859], ["O", 0.4724, 0.439, 0.9544], ["O", 0.6547, 0.0176, 0.9737], ["Dy", 0.4775, 0.5221, 0.6837], ["O", 0.1524, 0.5464, 0.976]]}, "structure_after_r2scan": {"lattice_angstrom": [[8.708, 4.354, 0.0], [-4.354, 8.708, 0.0], [0.0, 0.0, 29.065]], "sites_fractional": [["Si", 0.0149, 0.0039, 0.4454], ["Si", 0.3002, 0.0994, 0.4447], ["Si", 0.2171, 0.4034, 0.4478], ["Si", 0.4947, 0.4977, 0.442], ["Si", 0.4062, 0.7978, 0.4435], ["Si", 0.7019, 0.8992, 0.4632], ["Si", 0.5798, 0.1942, 0.4455], ["Si", 0.8701, 0.2787, 0.4578], ["Si", 0.7727, 0.595, 0.4605], ["Si", 0.1258, 0.7052, 0.4488], ["C", 0.2485, 0.2509, 0.4103], ["C", 0.3516, 0.9498, 0.4096], ["C", 0.451, 0.6492, 0.4074], ["C", 0.5447, 0.3458, 0.4085], ["C", 0.6496, 0.0428, 0.4152], ["C", 0.752, 0.7487, 0.4191], ["C", 0.8479, 0.4466, 0.4214], ["C", 0.9477, 0.1529, 0.4131], ["C", 0.0603, 0.8488, 0.4114], ["C", 0.1546, 0.5503, 0.4118], ["Si", 0.0959, 0.2028, 0.3746], ["Si", 0.2026, 0.8996, 0.3728], ["Si", 0.2998, 0.5998, 0.3725], ["Si", 0.3972, 0.299, 0.3723], ["Si", 0.5041, 0.9984, 0.3746], ["Si", 0.6065, 0.702, 0.3754], ["Si", 0.7017, 0.3991, 0.376], ["Si", 0.7981, 0.0973, 0.376], ["Si", 0.9, 0.7977, 0.3777], ["Si", 0.9974, 0.4989, 0.3781], ["C", 0.15, 0.05, 0.3371], ["C", 0.45, 0.15, 0.3371], ["C", 0.35, 0.45, 0.3371], ["C", 0.65, 0.55, 0.3371], ["C", 0.55, 0.85, 0.3371], ["C", 0.85, 0.95, 0.3371], ["C", 0.75, 0.25, 0.3371], ["C", 0.05, 0.35, 0.3371], ["C", 0.95, 0.65, 0.3371], ["C", 0.25, 0.75, 0.3371], ["Si", 0.0, 0.0, 0.2996], ["Si", 0.3, 0.1, 0.2996], ["Si", 0.2, 0.4, 0.2996], ["Si", 0.5, 0.5, 0.2996], ["Si", 0.4, 0.8, 0.2996], ["Si", 0.7, 0.9, 0.2996], ["Si", 0.6, 0.2, 0.2996], ["Si", 0.9, 0.3, 0.2996], ["Si", 0.8, 0.6, 0.2996], ["Si", 0.1, 0.7, 0.2996], ["C", 0.25, 0.25, 0.2622], ["C", 0.35, 0.95, 0.2622], ["C", 0.45, 0.65, 0.2622], ["C", 0.55, 0.35, 0.2622], ["C", 0.65, 0.05, 0.2622], ["C", 0.75, 0.75, 0.2622], ["C", 0.85, 0.45, 0.2622], ["C", 0.95, 0.15, 0.2622], ["C", 0.05, 0.85, 0.2622], ["C", 0.15, 0.55, 0.2622], ["Si", 0.1, 0.2, 0.2247], ["Si", 0.2, 0.9, 0.2247], ["Si", 0.3, 0.6, 0.2247], ["Si", 0.4, 0.3, 0.2247], ["Si", 0.5, 1.0, 0.2247], ["Si", 0.6, 0.7, 0.2247], ["Si", 0.7, 0.4, 0.2247], ["Si", 0.8, 0.1, 0.2247], ["Si", 0.9, 0.8, 0.2247], ["Si", 1.0, 0.5, 0.2247], ["C", 0.15, 0.05, 0.1873], ["C", 0.45, 0.15, 0.1873], ["C", 0.35, 0.45, 0.1873], ["C", 0.65, 0.55, 0.1873], ["C", 0.55, 0.85, 0.1873], ["C", 0.85, 0.95, 0.1873], ["C", 0.75, 0.25, 0.1873], ["C", 0.05, 0.35, 0.1873], ["C", 0.95, 0.65, 0.1873], ["C", 0.25, 0.75, 0.1873], ["Si", 0.0, 0.0, 0.1498], ["Si", 0.3, 0.1, 0.1498], ["Si", 0.2, 0.4, 0.1498], ["Si", 0.5, 0.5, 0.1498], ["Si", 0.4, 0.8, 0.1498], ["Si", 0.7, 0.9, 0.1498], ["Si", 0.6, 0.2, 0.1498], ["Si", 0.9, 0.3, 0.1498], ["Si", 0.8, 0.6, 0.1498], ["Si", 0.1, 0.7, 0.1498], ["C", 0.25, 0.25, 0.1124], ["C", 0.35, 0.95, 0.1124], ["C", 0.45, 0.65, 0.1124], ["C", 0.55, 0.35, 0.1124], ["C", 0.65, 0.05, 0.1124], ["C", 0.75, 0.75, 0.1124], ["C", 0.85, 0.45, 0.1124], ["C", 0.95, 0.15, 0.1124], ["C", 0.05, 0.85, 0.1124], ["C", 0.15, 0.55, 0.1124], ["Si", 0.0966, 0.1996, 0.0738], ["Si", 0.1982, 0.9015, 0.0752], ["Si", 0.3001, 0.6013, 0.0765], ["Si", 0.4041, 0.3026, 0.073], ["Si", 0.5014, 0.0057, 0.0744], ["Si", 0.5967, 0.7018, 0.0765], ["Si", 0.697, 0.399, 0.0721], ["Si", 0.8023, 0.1014, 0.0726], ["Si", 0.9018, 0.7989, 0.0766], ["Si", 0.9993, 0.4979, 0.0762], ["C", 0.1456, 0.0488, 0.0351], ["C", 0.4578, 0.1545, 0.0328], ["C", 0.3492, 0.457, 0.0384], ["C", 0.6405, 0.5567, 0.037], ["C", 0.549, 0.8518, 0.0397], ["C", 0.855, 0.9441, 0.0379], ["C", 0.7536, 0.2494, 0.0294], ["C", 0.0475, 0.3522, 0.0369], ["C", 0.9493, 0.6476, 0.0398], ["C", 0.2502, 0.7508, 0.0394], ["Si", 0.004, 0.9723, 0.9974], ["Si", 0.2998, 0.1046, 0.001], ["Si", 0.2021, 0.3998, 0.0028], ["Si", 0.4826, 0.5304, 0.998], ["Si", 0.3951, 0.8162, 0.0034], ["Si", 0.7025, 0.8906, 0.0048], ["Si", 0.6155, 0.1773, 0.9868], ["Si", 0.902, 0.3282, 0.9948], ["Si", 0.7933, 0.6123, 0.0054], ["Si", 0.1053, 0.6838, 0.0047], ["Y", 0.3012, 0.7423, 0.6394], ["Y", 0.2006, 0.5543, 0.5461], ["O", 0.5556, 0.1605, 0.5673], ["O", 0.948, 0.1255, 0.7067], ["O", 0.3623, 0.4555, 0.4722], ["Y", 0.7695, 0.1232, 0.5562], ["Y", 0.7383, 0.21, 0.6672], ["O", 0.9538, 0.0312, 0.9489], ["O", 0.2579, 0.4562, 0.8557], ["O", 0.9627, 0.6125, 0.8922], ["Dy", 0.0039, 0.9718, 0.6439], ["O", 0.9704, 0.4664, 0.6768], ["O", 0.3301, 0.7539, 0.8399], ["O", 0.6715, 0.3118, 0.735], ["Y", 0.2962, 0.9849, 0.8442], ["O", 0.8892, 0.9466, 0.4752], ["O", 0.4902, 0.9631, 0.8754], ["Dy", 0.6609, 0.8407, 0.6609], ["O", 0.7073, 0.2423, 0.4775], ["O", 0.4775, 0.7266, 0.6941], ["O", 0.0599, 0.4114, 0.5865], ["Dy", 0.6619, 0.0959, 0.8655], ["O", 0.445, 0.5037, 0.7598], ["Dy", 0.4143, 0.339, 0.8916], ["O", 0.3048, 0.524, 0.6574], ["O", 0.6184, 0.5337, 0.4761], ["O", 0.3527, 0.9731, 0.77], ["O", 0.5361, 0.8308, 0.4756], ["O", 0.6288, 0.5607, 0.6223], ["Dy", 0.2665, 0.3751, 0.7854], ["O", 0.8301, 0.4785, 0.9745], ["Dy", 0.3806, 0.728, 0.7617], ["O", 0.3074, 0.2929, 0.584], ["Dy", 0.8262, 0.4388, 0.8952], ["O", 0.2491, 0.2536, 0.9758], ["O", 0.7545, 0.7523, 0.9739], ["O", 0.8538, 0.2435, 0.8555], ["O", 0.7442, 0.8756, 0.866], ["O", 0.2732, 0.7525, 0.4734], ["Dy", 0.9688, 0.6123, 0.7372], ["O", 0.8014, 0.6412, 0.5136], ["O", 0.718, 0.0672, 0.7899], ["O", 0.0007, 0.026, 0.5692], ["O", 0.4373, 0.1495, 0.4733], ["Dy", 0.6337, 0.4679, 0.7969], ["O", 0.105, 0.1942, 0.7921], ["Dy", 0.5241, 0.3835, 0.5803], ["O", 0.4784, 0.8666, 0.6079], ["O", 0.1587, 0.0571, 0.4751], ["O", 0.6285, 0.5177, 0.8715], ["O", 0.0849, 0.939, 0.87], ["Dy", 0.9257, 0.8281, 0.9033], ["Dy", 0.5934, 0.7311, 0.5578], ["Dy", 0.8831, 0.2358, 0.7751], ["O", 0.1163, 0.7252, 0.5891], ["O", 0.2663, 0.173, 0.8848], ["O", 0.7073, 0.916, 0.5218], ["O", 0.7725, 0.3183, 0.6002], ["Y", 0.9402, 0.8121, 0.5438], ["Dy", 0.544, 0.7451, 0.8699], ["O", 0.1362, 0.3779, 0.4941], ["O", 0.5942, 0.7147, 0.7978], ["O", 0.5202, 0.2968, 0.6492], ["O", 0.1767, 0.577, 0.7689], ["Dy", 0.5184, 0.1406, 0.7519], ["O", 0.9569, 0.2925, 0.9442], ["Dy", 0.1173, 0.2158, 0.5488], ["Dy", 0.1769, 0.0683, 0.7282], ["O", 0.413, 0.594, 0.5609], ["Dy", 0.1331, 0.6437, 0.8409], ["O", 0.1635, 0.8557, 0.6889], ["O", 0.345, 0.9565, 0.9753], ["O", 0.9277, 0.2419, 0.5081], ["O", 0.4444, 0.6846, 0.9725], ["Dy", 0.7768, 0.8469, 0.7855], ["Dy", 0.8662, 0.521, 0.6126], ["O", 0.6156, 0.2282, 0.9332], ["O", 0.8096, 0.7678, 0.7144], ["Y", 0.1684, 0.3544, 0.6511], ["O", 0.786, 0.026, 0.6287], ["O", 0.3198, 0.2421, 0.7251], ["O", 0.0483, 0.6666, 0.495], ["O", 0.8053, 0.7544, 0.6011], ["O", 0.1843, 0.1173, 0.6468], ["O", 0.9689, 0.7529, 0.8001], ["O", 0.8628, 0.4652, 0.7844], ["Y", 0.0496, 0.1588, 0.8888], ["Y", 0.426, 0.1023, 0.6231], ["O", 0.0572, 0.8177, 0.9746], ["O", 0.5111, 0.265, 0.8249], ["O", 0.5718, 0.0433, 0.687], ["O", 0.4832, 0.4339, 0.9555], ["O", 0.658, 0.016, 0.9725], ["Dy", 0.508, 0.4919, 0.6859], ["O", 0.1536, 0.5445, 0.976]]}, "definitions": "The barrier for holes is the channel's valence edge less the insulator's, and that for electrons is the insulator's conduction edge less the channel's. By our own rule, the glass's valence edge passes over one filled level for every 20 anions, which in oxides usually puts it 0.2 to 0.7 eV under the highest, and with nitrogen can put it further. Its conduction edge passes over up to as many empty levels that are spread over fewer than ten atoms.", "run_times": ["r²SCAN and HSE06 on the channel's crystal in our DFT code (8 atoms): 9 s on 16 vCPUs (AMD EPYC).", "melt, quench and vibrations of the glass with PET-MAD, 6 runs (100 atoms): 1,499 to 1,558 s each on 4 vCPUs (AMD EPYC).", "r²SCAN relaxation of the glass in our DFT code, 6 runs (100 atoms): 156 to 472 s each on 16 vCPUs (Intel Xeon).", "levels of the glass in our DFT code, once with HSE06 and twice with dielectric-dependent PBE0, 6 runs (100 atoms): 427 to 939 s each on 16 vCPUs (Intel Xeon).", "melt and quench of the insulator on the channel with PET-MAD, 10 runs (225 atoms): 623 to 1,046 s each on 16 vCPUs (AMD EPYC, Intel Xeon).", "r²SCAN relaxation of the stack in our DFT code, 10 runs (225 atoms): 120 to 270 s each on 16 vCPUs (AMD EPYC, Intel Xeon)."]}